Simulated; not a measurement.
{"property": "core-level binding energies and their shifts (XPS)", "surface": "Si(100)-(2×1), with one OH and one H on each dimer, and every OH on the same side of the row", "species": "What this step leaves on the surface.", "step": "First ligand exchange, on Si(100)-(2×1), with one OH and one H on each dimer, and every OH on the same side of the row: SiH₂(NEt₂)₂ binds at O–H and loses NEt₂ as HNEt₂", "equation": "O–H* + SiH₂(NEt₂)₂ → O–SiH₂(NEt₂)* + HNEt₂", "notation": "A star marks what is bound to the surface. NEt₂ is diethylamido.", "molecules": ["SiH₂(NEt₂)₂, bis(diethylamino)silane (BDEAS)", "HNEt₂, diethylamine"], "structure_from": "r²SCAN+rVV10 in our DFT code relaxed it, after a search with a learned potential. In that functional the step's energy is -1.09 eV, where a negative one is downhill. That doesn't show that the step occurs, and the product may have lower forms.", "series": ["Core levels after a step on several surfaces: SiH₂(NEt₂)₂ binds at X–H and loses NEt₂ as HNEt₂, changing the surface", "Core levels after a step on Si(100)-(2×1), with one OH and one H on each dimer, and every OH on the same side of the row: SiH₂L₂ binds at O–H and loses L as HL, changing the ligand L", "Core levels after a step on Si(100)-(2×1), with one OH and one H on each dimer, and every OH on the same side of the row: SiH₂(NEt₂)₂ loses one NEt₂ after another, the first as it arrives from the gas, changing the number of ligands already lost"], "slab": "The slab was cut from the bulk crystal, with 7 atomic layers and an H-capped back. The lowest 2 layers and their H are held. The best arrangements from annealing with the learned potential PET-MAD-S were at most 0.01 eV lower in DFT. Here its cell has 57 Si, 4 O, 35 H, 4 C and N in all, on 1.18 nm², which makes 0.85 of the added species per nm². The clean face is metastable, as a rearranged form of a slab of 84 atoms lies about 0.8 eV lower in r²SCAN+rVV10.", "definition": "A binding energy is the energy that takes one electron out of that atom's core shell, with the other electrons relaxed and the nuclei held, as in the main line of an X-ray photoelectron spectrum (XPS). It counts from the clean face's vacuum level, with the substrate's own lines held where they are on the clean face, as spectra are aligned in practice. A measured spectrum counts from the sample's Fermi level, and so lies several eV lower, so it's the distances between the lines here, the substrate's included, that compare with one. A shift is this line less the other, so that a positive one is a higher binding energy. Its initial-state part is the change in the depth of the shell's Kohn–Sham level without a hole, and its final-state part is the rest, which is negative where the hole is better screened. Satellites, multiplets and vibrations are left out.", "method": "Plane-wave PAW DFT in VASP 6.6.1, in r²SCAN, HSE06 and PBEsol, all on that one structure, with a cutoff of 450 eV, real-space projectors, Gaussian smearing of 0.05 eV, a shifted 2×2 mesh, and the Coulomb kernel cut off across the vacuum. The PAW files are Si_GW, O, H, C and N_GW. Each energy is the difference of two self-consistent total energies, with and without the hole (ΔSCF). The hole is spherical and has no spin, and the rest of the core is frozen. The runs have no spin. The electron leaves the slab. Our own classical correction turns the thin slab, with a hole in every cell, into a thick solid with one hole. It treats the hole as a charge in a layered dielectric (after Komsa and Pasquarello, Phys. Rev. Lett. 110, 095505, 2013), whose permittivity is the slab's own answer to a field in r²SCAN. With a hole the bands' fillings are held, with few or no empty bands, so VASP's warnings of too few bands and of their order are expected. The energy is minimised until a step gains under 3 meV, or for at most 16 steps (twice, if those still gain over 30), in PBEsol from the ground state's orbitals, and then in each other functional from the last one's. That aims at the state which grows out of the ground state, though where the hole pulls an empty level down, electrons can drift into it. HSE06 took one point of that mesh, plus r²SCAN's change from there to the whole mesh. Charges are Bader's, from critic2, and count the hole's own. They're only a rough guide to a shift, since a hole makes its atom's basin swell, and the border between two atoms of one element moves easily. So a species' gain of Bader electrons overstates what the hole draws from the slab, most of all where its atom is bonded to the surface. A bond here is a distance within about 0.4 Å of the sum of two covalent radii. For H that is 0.3 Å, so a line's fragment may be named without an H that bridges to the surface.", "scale": "The calculation gives only differences, so each functional is made to match one measured line of each element, which no shift depends on: Si 2p3/2 at 107.1 eV in SiH4 gas (our estimate from the 107.3 eV that Ozaki et al., 2016 give for Si 2p, which we take for the doublet's centre); N 1s at 405.52 eV in NH3 gas (as given by Jana and Herbert, 2023); C 1s at 290.84 eV in CH4 gas (as given by Wang and Chong, 2025); O 1s at 539.9 eV in H2O gas (as given by Ozaki et al., 2016).", "known_errors": "Our lab check was on bare and ended faces of Si, Ge, diamond and SiC, small organic molecules on Si and Ge, and bare III–V faces. r²SCAN missed 31 measured shifts between two lines of one element in one sample by 0.12 eV on average, or 25% of their mean size (HSE06 by 0.12 eV and PBEsol by 0.14 eV), and by 0.6 at most, and had the right sign in 24 of the 25 of 0.2 eV or more. It missed 6 distances between lines of unlike elements by 0.17 eV on average, or 0.06% (HSE06 by 0.16 eV and PBEsol by 0.24 eV), and by 0.3 at most. In a change of those from one species or surface to another it missed by 0.23 eV, or 25% of the changes' mean size. That met our own marks. It had no case like this one, with such a species on this sort of substrate, so these values' errors may be larger. On the molecules by which we chose the PAW files, r²SCAN's shifts differed on average from those of all-electron PySCF, whose whole core relaxes, by 0.18 eV for Si (7%; 6 molecules; 0.11 eV in the final-state part alone), 0.04 eV for N (1%; 8 molecules; 0.02 eV in the final-state part alone), 0.05 eV for C (1%; 10 molecules; 0.03 eV in the final-state part alone) and 0.03 eV for O (2%; 8 molecules; 0.05 eV in the final-state part alone). In tests on a few insulators and semiconductors, a line moved by 0.03 eV on average and 0.16 at most with the holes twice as far apart, at the same coverage (21 holes, in PBEsol); by 0.03 eV on average and 0.10 at most with a thicker slab (9 holes, in PBEsol); by 0.01 eV on average and 0.08 at most with a finer k-mesh (15 holes, in PBEsol); by 0.03 eV on average and 0.13 at most with a cutoff of 600 eV and exact projectors (9 holes, in r²SCAN). No shift of a surface species from a free molecule was checked against measurements, and such a one also has the error of the face's vacuum level. The lines are for this coverage, and include the field of the species in the other cells. In three PBEsol tests outside metals, a quarter of the coverage moved a line by 0.14 to 0.37 eV, or 14 to 27% of the species' change to the vacuum level. A line also depends on its structure: bonds 0.02 Å shorter moved one molecule's Hf 4f by 0.22 eV.", "substrate": {"about": "Its own lines are of a hole on one atom near the clean slab's middle, which is only 6 Å under its outermost atoms, moved by their initial-state shifts to the mean of that element's atoms there.", "binding_energy_eV": {"Si 2p3/2": {"r²SCAN": 103.57, "HSE06": 103.68, "PBEsol": 103.71}}, "standard_deviation_of_those_atoms'_levels_in_r²SCAN_eV": {"Si": 0.15}, "electronic_permittivity_in_the_slab's_middle_in_r²SCAN": 11.4, "change_of_the_vacuum_level_from_the_clean_face's_in_r²SCAN_eV": -0.39}, "lines": [{"line": "Si 2p3/2", "atom": "Si1", "which_is": "Si in C4H12NSi, bonded to 2 H and N, and to O of the surface", "atoms_like_it_with_itself": 1, "bond_lengths_ang": {"H": [1.48, 1.49], "N": [1.75], "surface O": [1.63]}, "height_over_the_clean_face's_outermost_heavy_atom_ang": 0.9, "binding_energy_eV": {"r²SCAN": 106.11, "HSE06": 106.15, "PBEsol": 105.98}, "shifts": [{"from": "the substrate's own line", "eV": {"r²SCAN": 2.54, "HSE06": 2.46, "PBEsol": 2.27}, "initial-state_part_in_r²SCAN_eV": 0.76, "final-state_part_in_r²SCAN_eV": 1.78}, {"from": "free SiH2(NEt2)2's Si bonded to 2 H and 2 N", "eV": {"r²SCAN": -0.01, "HSE06": -0.01, "PBEsol": -0.08}, "initial-state_part_in_r²SCAN_eV": 1.2, "final-state_part_in_r²SCAN_eV": -1.21}], "in_r²SCAN": {"bader_charge_without_and_with_the_hole_e": [2.88, 2.5], "species'_gain_of_bader_electrons_with_the_hole": 0.28, "correction_for_the_hole's_images_already_included_eV": 2.99}}, {"line": "N 1s", "atom": "N2", "which_is": "N in C4H12NSi, bonded to 2 C and Si", "atoms_like_it_with_itself": 1, "bond_lengths_ang": {"C": [1.48, 1.48], "Si": [1.75]}, "hydrogen_bonds": ["accepted from O, 1.73 Å from the H"], "height_over_the_clean_face's_outermost_heavy_atom_ang": 1.8, "binding_energy_eV": {"r²SCAN": 403.44, "HSE06": 403.5, "PBEsol": 403.57}, "shifts": [{"from": "free SiH2(NEt2)2's N bonded to 2 C and Si", "eV": {"r²SCAN": -0.1, "HSE06": -0.08, "PBEsol": -0.13}, "initial-state_part_in_r²SCAN_eV": 1.08, "final-state_part_in_r²SCAN_eV": -1.18}], "in_r²SCAN": {"bader_charge_without_and_with_the_hole_e": [-1.52, -1.33], "species'_gain_of_bader_electrons_with_the_hole": 0.15, "correction_for_the_hole's_images_already_included_eV": 3.2}}, {"line": "C 1s", "atom": "C3", "which_is": "C in C4H12NSi, bonded to 2 H, N and C", "atoms_like_it_with_itself": 2, "bond_lengths_ang": {"H": [1.09, 1.1], "N": [1.48], "C": [1.52]}, "height_over_the_clean_face's_outermost_heavy_atom_ang": 2.2, "binding_energy_eV": {"r²SCAN": 290.6, "HSE06": 290.64, "PBEsol": 290.57}, "shifts": [{"from": "free SiH2(NEt2)2's C bonded to 2 H, N and C", "eV": {"r²SCAN": -0.56, "HSE06": -0.56, "PBEsol": -0.61}, "initial-state_part_in_r²SCAN_eV": 0.58, "final-state_part_in_r²SCAN_eV": -1.14}], "in_r²SCAN": {"bader_charge_without_and_with_the_hole_e": [0.37, -0.75], "species'_gain_of_bader_electrons_with_the_hole": 0.09, "range_of_the_like_atoms'_initial-state_shifts_from_this_one_eV": [0.0, 0.11], "correction_for_the_hole's_images_already_included_eV": 3.26}}, {"line": "C 1s", "atom": "C4", "which_is": "C in C4H12NSi, bonded to 3 H and C", "atoms_like_it_with_itself": 2, "bond_lengths_ang": {"H": [1.09, 1.09, 1.09], "C": [1.52]}, "height_over_the_clean_face's_outermost_heavy_atom_ang": 2.6, "binding_energy_eV": {"r²SCAN": 289.72, "HSE06": 289.74, "PBEsol": 289.7}, "shifts": [{"from": "free SiH2(NEt2)2's C bonded to 3 H and C", "eV": {"r²SCAN": -0.48, "HSE06": -0.48, "PBEsol": -0.53}, "initial-state_part_in_r²SCAN_eV": 0.49, "final-state_part_in_r²SCAN_eV": -0.97}], "in_r²SCAN": {"bader_charge_without_and_with_the_hole_e": [0.0, -1.12], "species'_gain_of_bader_electrons_with_the_hole": 0.07, "range_of_the_like_atoms'_initial-state_shifts_from_this_one_eV": [0.0, 0.14], "correction_for_the_hole's_images_already_included_eV": 3.33}}, {"line": "O 1s", "atom": "O5", "which_is": "surface O bonded to Si, and to Si of the species", "atoms_like_it_with_itself": 1, "bond_lengths_ang": {"Si": [1.66], "species Si": [1.63]}, "height_over_the_clean_face's_outermost_heavy_atom_ang": 0.0, "binding_energy_eV": {"r²SCAN": 536.19, "HSE06": 536.13, "PBEsol": 536.2}, "in_r²SCAN": {"bader_charge_without_and_with_the_hole_e": [-1.64, -0.95], "correction_for_the_hole's_images_already_included_eV": 2.8}}], "agreement_of_the_functionals": {"shifts_whose_sign_they_agree_on": 3, "shifts_whose_sign_they_disagree_on": 0, "other_shifts_within_0.1_eV_of_zero_in_one_or_more": 2, "their_mean_span": "0.10 eV, or 13% of the shifts' mean size"}, "clean_face's_top_atoms'_binding_energies_in_r²SCAN_eV": ["O bonded to H and Si, 0.0 Å deep: 536.60", "Si bonded to O and 3 Si, 1.5 Å deep: 104.55", "Si bonded to H and 3 Si, 1.5 Å deep: 103.77", "Si bonded to 4 Si, 2.8 Å deep: 103.48"], "structure": {"about": "In Å, with z along the outward normal. The atoms with lines are numbered, and the rest of the species and the slab's nearest atoms follow.", "cell_ang": [[10.872, 0.0, 0.0], [0.0, 10.872, 0.0], [0.0, 0.0, 25.0]], "atoms": ["Si1 0.00 0.00 0.00", "N2 -0.27 -1.49 0.89", "C3 0.95 -2.20 1.33", "C4 0.70 -3.65 1.72", "O5 1.37 -0.16 -0.86", "H 0.16 1.15 0.93", "H -1.15 0.21 -0.91", "C -1.30 -1.42 1.94", "C -2.56 -0.70 1.49", "H 0.15 -4.17 0.94", "H 0.15 -3.74 2.66", "H 1.66 -4.16 1.85", "H 1.41 -1.66 2.18", "H 1.67 -2.16 0.51", "H -1.57 -2.44 2.23", "H -0.88 -0.94 2.84", "H -2.39 0.36 1.29", "H -2.97 -1.16 0.60", "H -3.31 -0.75 2.28", "Si 1.79 -0.56 -2.42", "H -1.08 -2.50 -0.26", "H -4.30 0.11 -1.01", "H 1.15 -5.38 -1.04", "H -1.58 -8.01 -1.02", "H 3.86 -2.63 -1.02", "O -1.61 -3.06 -0.90", "Si -0.03 -1.50 -3.61", "Si 2.71 1.25 -3.62", "Si 3.50 -2.27 -2.42", "Si -2.86 -9.49 -3.62", "Si -1.95 -7.68 -2.43", "Si 0.77 -4.98 -2.43"]}, "run_times": ["the ground state of a slab in VASP, in PBEsol and then r²SCAN, with its answer to a field (101 atoms): 809 s on 16 vCPUs (AMD EPYC).", "the ground state of a slab in VASP, in PBEsol and then r²SCAN and then HSE06 (101 atoms): 797 s on 16 vCPUs (AMD EPYC).", "a core hole of a slab in VASP, in PBEsol and then r²SCAN, 5 runs (101 atoms): 223 to 379 s each on 16 vCPUs (AMD EPYC).", "a core hole of a slab in VASP, in PBEsol and then r²SCAN and then HSE06, 5 runs (101 atoms): 311 to 473 s each on 16 vCPUs (AMD EPYC, Intel Xeon)."]}